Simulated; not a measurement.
{"formula": "Na3Li(SO4)2·6H2O", "space_group": "R3c", "property": "the elastic constants, and the bulk, shear and Young's moduli", "method": {"name": "small strains, starting from the crystal as relaxed in r²SCAN", "program": "VASP 6.6.1", "run_in": "r²SCAN", "as_run": ["VASP strained the relaxed crystal, in r²SCAN."], "in_general": "The cell is strained slightly along each independent direction, its atoms are relaxed, and the elastic constants are read from the stresses, in the ground state's own method and magnetic order. The moduli are Hill's means for a dense polycrystal at 0 K. They say how a perfect crystal gives at first, and nothing of when it yields or breaks. Our DFT code, VASP or ABINIT gives the forces and stresses, and our own scripts fit the constants to them. Outside our DFT code they also relax the atoms, and they correct VASP's stress for its cutoff."}, "notes": ["VASP strained the relaxed crystal, in r²SCAN."], "structure": {"cell": {"a": 8.362, "c": 29.996}, "sites": [["Na", "18b", 0.0298, 0.2634, 0], ["Li", "6a", 0, 0, 0.2606], ["H", "18b", 0.0023, 0.3277, 0.8744], ["H", "18b", 0.0374, 0.4373, 0.4591], ["H", "18b", 0.0998, 0.3392, 0.4249], ["H", "18b", 0.1491, 0.4568, 0.2396], ["S", "6a", 0, 0, 0.1491], ["S", "6a", 0, 0, 0.3984], ["O", "6a", 0, 0, 0.1976], ["O", "6a", 0, 0, 0.4477], ["O", "18b", 0.0609, 0.1891, 0.3815], ["O", "18b", 0.1215, 0.4273, 0.208], ["O", "18b", 0.1442, 0.4276, 0.4498], ["O", "18b", 0.1846, 0.4865, 0.2984]], "relaxed_in": "r²SCAN", "starting_structure": "a calculated one from the Open Quantum Materials Database"}, "values": {"bulk_modulus_in_GPa": 34, "shear_modulus_in_GPa": 17, "Young's_modulus_in_GPa": 43}, "notes_on_the_results": {"notes": ["Elastic constants in GPa (atoms relaxed under strains of about 1%, x along a and y in the plane of a and b): C₁₁ = 58.9, C₁₂ = 23.6, C₁₃ = 21.3, C₃₃ = 59.2, C₄₄ = 14.7, C₁₄ = −2.4.", "A polycrystal, by Hill's mean: bulk modulus 34.3 GPa, shear modulus 16.5 GPa, Young's modulus 42.7 GPa, Poisson's ratio 0.29."]}, "run_times": {"this_calculation": ["The learned potential PET-OMat, finite-difference Hessian to precondition DFT's relaxation, 5 runs (64 atoms): 20 to 58 s each on 4 vCPUs (AMD EPYC), summing to 4.0 min.", "VASP, r²SCAN relaxation in a fixed cell for the elastic constants, 4 runs (64 atoms, 36 k-points): from 38 min (6 steps) to 52 min (10 steps) on 32 vCPUs, summing to 2.8 h.", "VASP, r²SCAN relaxation in a fixed cell for the elastic constants (64 atoms, 36 k-points, 3 steps): 26 min on 16 vCPUs (AMD EPYC).", "Together these used 97 vCPU-hours."]}}